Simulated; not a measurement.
{"formula": "Y6Mg23Sn", "space_group": "Fm-3m", "property": "electric field gradients and quadrupole couplings", "method": {"name": "r²SCAN", "program": "dft", "known_error": "In our tests on 74 crystals, 83 quadrupole couplings of various elements lay typically 10% from the measured ones, and within 25% four times in five, though small ones can be far off."}, "notes": ["The gradients are for atoms at rest. Vzz is the tensor's principal value of largest size. A coupling is the size of eQVzz/h, for the isotope's tabulated quadrupole moment Q (Stone, IAEA, INDC(NDS)-0833, 2021). A site's number counts its element's sites in the structure's order.", "Spin–orbit coupling is left out, which can move the gradients at and beside Sn. In our tests it moved some heavy elements' by next to nothing, and Bi's in Bi₂Se₃ by over half."], "caution": "Some of these results are doubtful; see the notes after them.", "structure": {"cell": {"a": 14.36}, "sites": [["Y", "24e", 0.2887, 0, 0], ["Mg", "4a", 0, 0, 0], ["Mg", "24d", 0, 0.25, 0.25], ["Mg", "32f", 0.1221, 0.1221, 0.1221], ["Mg", "32f", 0.3327, 0.3327, 0.3327], ["Sn", "4b", 0.5, 0.5, 0.5]], "relaxed_in": "r²SCAN", "starting_structure": "a guess, made by putting other elements into another crystal's structure, and relaxing or resizing it with learned potentials"}, "values": {"sites": {"Y": {"Vzz_1e21_V_per_m2": null}, "Mg1": {"Vzz_1e21_V_per_m2": 0.0}, "Mg2": {"Vzz_1e21_V_per_m2": -0.72, "asymmetry": 0.12, "Vzz_axis": "along ⟨110⟩", "isotope": "25Mg", "quadrupole_coupling_size_MHz": 3.49, "highest_NQR_line_MHz": 1.04}, "Mg3": {"Vzz_1e21_V_per_m2": 0.06, "asymmetry": 0.0, "Vzz_axis": "along ⟨111⟩ (towards a neighbouring Mg)", "isotope": "25Mg", "quadrupole_coupling_size_MHz": 0.266, "highest_NQR_line_MHz": 0.08}, "Mg4": {"Vzz_1e21_V_per_m2": 0.62, "asymmetry": 0.0, "Vzz_axis": "along ⟨111⟩", "isotope": "25Mg", "quadrupole_coupling_size_MHz": 3.01, "highest_NQR_line_MHz": 0.902}, "Sn": {"Vzz_1e21_V_per_m2": 0.0}}}, "ground_state": {"method": "r²SCAN", "program": "dft", "energy_above_hull_meV_per_atom": 0, "magnetic_order": "none"}, "notes_on_the_results": {"notes": ["In 10²¹ V/m², Vzz comes out as −0.49 (asymmetry 0.00) at Y. That isn't given as a value, since it changes much with the k-points."]}, "run_times": {"this_property": ["r²SCAN single point with electric field gradients (30 atoms, 5×5×5 k-mesh): 10 s on 16 vCPUs (AMD EPYC).", "r²SCAN single point with electric field gradients (30 atoms, 4×4×4 k-mesh): 14 s on 4 vCPUs (Intel Xeon).", "Together these used 3.6 vCPU-minutes."]}}